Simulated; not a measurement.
{"formula": "K2Na2Sb2F10·3H2O", "space_group": "Cmcm", "property": "relaxed structure and formation energy", "method": {"name": "r²SCAN", "program": "dft", "known_error": "On oxides and halides in our tests, it missed measured formation enthalpies by 0.07 eV per atom and volumes by 1% on average. Its competing phases and elements may have used any of our builds. Put on one zero, their energies agreed within 0.13 meV per atom in nine of ten, but about one magnetic run in fifty ended in another state."}, "notes": ["The values with spin–orbit coupling rest on a further run, with no atom moved. All the others leave it out.", "The hull is built from a list of measured and predicted phases of these elements, in the same method. Most of those were relaxed by a learned potential and then loosely by DFT, which in a few left the potential's cell as it was.", "The formation energy leaves out zero-point energy, which matters with so much hydrogen.", "A label such as O1 counts that element's sites, in the structure's order.", "The gap in r²SCAN is typically 20 to 30% too narrow, by our tests."], "values": {"formation_energy_eV_per_atom": -2.173, "energy_above_hull_meV_per_atom": 0, "cohesive_energy_eV_per_atom": 3.78, "band_gap_eV": 5.23, "gap_is_direct": false, "least_direct_gap_eV": 5.3, "density_g_per_cm3": 3.22, "volume_Å3_per_atom": 12.62, "magnetic_order": "none", "formation_energy_with_spin_orbit_eV_per_atom": -2.169, "band_gap_with_spin_orbit_eV": 5.2, "least_direct_gap_with_spin_orbit_eV": 5.26, "dimensions_of_bonding": 3, "is_polar": false, "nearest_neighbours_Å": {"O–H": 0.97, "H–F": 1.98, "Sb–F": 2.0, "Na–F": 2.23, "K–F": 2.71}, "neighbours": {"K": "10 F at 2.71 to 3.00 Å [2 more F at 3.32 Å]", "Na": "5 F at 2.23 to 2.37 Å and 1 O at 2.37 Å [NaF₅O octahedron, angles 84 to 98°]", "Sb": "5 F at 2.00 to 2.18 Å", "O1": "2 H at 0.98 Å (106° apart) and 2 Na at 2.37 Å (Na–O–Na 154°)", "O2": "2 H at 0.97 Å (105° apart)", "H1": "1 O at 0.98 Å, facing 1 O at 1.80 Å (O–H···O 180°)", "H2": "1 O at 0.97 Å, facing 1 F at 1.98 Å (O–H···F 163°)", "F1": "2 H at 1.98 Å (bonded to other atoms), 1 Sb at 2.18 Å, 1 Na at 2.29 Å and 2 K at 3.00 Å", "F2, F3 and F4": "1 Sb at 2.00 to 2.08 Å, 1 Na at 2.23 to 2.37 Å and 2 K at 2.71 to 2.81 Å"}, "shortest_distances_of_other_pairs_Å": {"K–Na": 3.62, "K–Sb": 3.77}, "lowest_mixture_of_other_formulas": [{"formula": "H2O", "space_group": "Cmc2_1", "share_of_atoms": 0.36, "formation_energy_eV_per_atom": -1.045, "structure_is_from": "the Materials Project"}, {"formula": "K2SbF5", "space_group": "Cmcm", "share_of_atoms": 0.32, "formation_energy_eV_per_atom": -2.828, "structure_is_from": "the Materials Project"}, {"formula": "Na2SbF5", "space_group": "P2_12_12_1", "share_of_atoms": 0.32, "formation_energy_eV_per_atom": -2.776, "structure_is_from": "the Materials Project"}], "energy_above_that_mixture_meV_per_atom": -4}, "measured": ["Measured on K2Na2Sb2H6O3F10 (P21/m): volume 12.74 Å³/atom (diffraction)."], "structure": {"cell": {"a": 8.488, "b": 8.591, "c": 17.304}, "sites": [["K", "8e", 0.2379, 0, 0], ["Na", "8f", 0, 0.2598, 0.1164], ["Sb", "8f", 0, 0.259, 0.6319], ["O", "4c", 0, 0.3223, 0.25], ["O", "8g", 0.2376, 0.0152, 0.25], ["H", "8g", 0.0923, 0.3906, 0.25], ["H", "16h", 0.169, 0.0268, 0.2056], ["F", "8f", 0, 0.0055, 0.6282], ["F", "8f", 0, 0.2149, 0.5185], ["F", "8f", 0, 0.4826, 0.5893], ["F", "16h", 0.2384, 0.2527, 0.6033]], "relaxed_in": "r²SCAN", "before_relaxation": {"source": "a calculated one from the Materials Cloud three-dimensional crystals database, as copied in the data set Massive Atomic Diversity", "space_group": "Cmcm", "cell": {"a": 8.511, "b": 8.683, "c": 17.393}, "sites": [["K", "8e", 0.2387, 0, 0], ["Na", "8f", 0, 0.2622, 0.122], ["Sb", "8f", 0, 0.2604, 0.631], ["O", "4c", 0, 0.3481, 0.25], ["O", "8g", 0.2347, 0.0199, 0.25], ["H", "8g", 0.0953, 0.4154, 0.25], ["H", "16h", 0.1635, 0.0194, 0.2053], ["F", "8f", 0, 0.0056, 0.6372], ["F", "8f", 0, 0.2036, 0.5189], ["F", "8f", 0, 0.4805, 0.586], ["F", "16h", 0.2386, 0.2532, 0.6024]]}}, "notes_on_the_results": {"notes": ["DFT reaches this structure both by itself and after a learned potential has taken the relaxation's first steps. No distortion of lower symmetry was looked for, except any that an order of spins or orbitals brings, so the crystal may be unstable against one.", "Through its 1 O and 5 F, Na shares corners with 1 Na (Na–O–Na 154°) and 5 Sb. Through its 5 F, Sb shares corners with 5 Na. That count leaves out K.", "The formation energy is relative to bcc K, bcc Na, rhombohedral Sb, O₂ molecules, H₂ molecules and F₂ molecules.", "No other structure of this formula was found to lie lower.", "No moments survive from a start with parallel spins.", "The band gap is indirect, from the zone-boundary point k = (0, 1, 0) to the zone-boundary point k = (0.5, 0.5, 0). The least direct gap lies at the zone-boundary point k = (0.5, 0.5, 0). Here k is in the reciprocal axes of the conventional cell."]}, "run_times": {"relaxation_and_ground_state": ["The learned potential PET-MAD, first guess at the structure, which DFT may not use (50 atoms): 18 s on 4 vCPUs (AMD EPYC).", "r²SCAN single point, 2 runs (50 atoms, 16 k-points, spin-polarised): 13 s each on 16 vCPUs (AMD EPYC).", "r²SCAN single point (50 atoms, 16 k-points): 17 s on 4 vCPUs (Intel Xeon).", "r²SCAN relaxation, 4 runs (50 atoms): from 12 s (16 k-points, 5 steps) to 24 s (16 k-points, 9 steps) on 16 vCPUs (AMD EPYC), summing to 77 s.", "r²SCAN single point with band energies, 3 runs (50 atoms, 16 k-points): from 10 s (bands at 10 k-points) to 19 s (bands at 29 k-points) on 16 vCPUs (AMD EPYC), summing to 46 s.", "r²SCAN+SOC single point with band energies (50 atoms, 16 k-points, bands at 11 k-points): 29 s on 16 vCPUs (AMD EPYC).", "Together these used 50 vCPU-minutes."]}}